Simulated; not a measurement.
{"formula": "AgCO2", "space_group": "P2_1/c", "property": "orbital make-up of the electronic states", "method": {"name": "r²SCAN, with Löwdin's projections of the states", "program": "our DFT code", "known_error": "In our tests on 61 crystals, our DFT code and VASP agreed within 0.05 eV on a centre and 1 point on a share nine times in ten, but another choice of orbitals often changes a share by 10 to 60% of itself, and typically moves a centre by 0.1 eV, or by 0.3 for an early metal's d and 0.7 for a metal's p."}, "notes": ["Our DFT code projects the states on free atoms' orbitals, made orthogonal by Löwdin's method, and our own script averages over energy, so counts and shares are approximate.", "A shell's centre is the mean energy of the middle 80% of its filled states, over all its element's atoms, and its marks are the means around their 10% and 90% points. Its count includes its share of the bonds, so a formally empty shell has one too.", "Energies are from the valence-band top, and states are counted down to −12 eV. A shell may have gaps between its marks, so its centre is a mean and needn't be a level. Weight in a distant band can pull a mark far out, and the centre too.", "The shares of the highest filled and the lowest empty state are means over any states that are degenerate with them. Those within 0.3 eV can differ, since a flatter band nearby can outweigh that state.", "The rest of the states lies in shells that aren't named, such as most elements' outer s, or in no orbital, as between the atoms. Most metals' empty p shells aren't projected on, so their neighbours' counts and shares take in part of that weight.", "The remaining notes are on the crystal's structure and ground state.", "r²SCAN puts Cu's and Ag's filled d levels too high, so such a compound's gap is typically 0.8 to 1.5 eV too narrow, and can close."], "caution": "Some of these results are doubtful; see the notes after them.", "structure": {"cell": {"a": 3.348, "b": 6.308, "c": 9.456, "beta": 103.18}, "sites": [["Ag", "4e", 0.1341, 0.0047, 0.1529], ["C", "4e", 0.4024, 0.6114, 0.0027], ["O", "4e", 0.1561, 0.6724, 0.8891], ["O", "4e", 0.497, 0.2119, 0.3801]], "relaxed_in": "r²SCAN", "starting_structure": "a measured one from the Crystallography Open Database"}, "values": {"filled_shells": {"Ag 4d": {"electrons_per_atom": 9.9, "centre_eV": -1.9, "lower_mark_eV": -3.4, "upper_mark_eV": -0.8}, "C 2p": {"electrons_per_atom": 1.9, "centre_eV": -7.37, "lower_mark_eV": -11.8, "upper_mark_eV": -3.5}, "O 2p": {"electrons_per_atom": 4.7, "centre_eV": -4.52, "lower_mark_eV": -8.1, "upper_mark_eV": -1.1}}, "shares_within_0.3_eV_of_the_valence_band_top_percent": {"Ag 4d": 56, "O 2p": 40, "C 2p": 1, "the rest": 3}, "shares_within_0.3_eV_of_the_conduction_band_bottom_percent": {"O 2p": 38, "C 2p": 37, "Ag 4d": 3, "the rest": 21}, "shares_of_the_highest_filled_state_percent": {"Ag 4d": 57, "O 2p": 41, "C 2p": 1, "the rest": 2}, "shares_of_the_lowest_empty_state_percent": {"C 2p": 29, "O 2p": 28, "Ag 4d": 6, "the rest": 37}}, "ground_state": {"method": "r²SCAN", "program": "our DFT code", "energy_above_hull_meV_per_atom": 186, "magnetic_order": "none"}, "notes_on_the_results": {"notes": ["What a shell has below the lowest energy that is counted, as in the 2s bands of N, O and F, is left out, so its count can be short. That limit may run through a band here, so the marks and centres of C 2p may depend on it."]}, "run_times": {"this_property": ["Our DFT code, r²SCAN single point with density of states (16 atoms, 96 k-points, 918-point k-mesh for the density of states): 22 s on 16 vCPUs (AMD EPYC)."]}}